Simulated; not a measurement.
{"molecule": "Zn(NHtBu)", "what": "The cross section and rate for the ionisation of (tert-butylamido)zinc by electrons, with its polarisability, in the gas", "formula": "C4H10NZn", "ligands": {"NHtBu": "tert-butylamido"}, "about": "Each species is calculated as one molecule in vacuum, in its lowest form found. Molecules are chosen to fill series, and some have never been made.", "series": ["The ions of ZnX, in the gas"], "method": {"structure": "The lowest form found of the neutral, a doublet, from starts that the learned potential OrbMol-v2 proposed. It was relaxed in ωB97X-D3(BJ), in PySCF.", "cross_section": "The binary-encounter-Bethe (BEB) model of Kim and Rudd (Phys. Rev. A 50, 3954), a formula with no fitted constant, on the binding and kinetic energies of Hartree–Fock orbitals from PySCF 2.15.1. Those are in def2-TZVP. The level with the largest share (81%) of the orbital that ωB97X-D3(BJ)'s ion lacks is moved to ωB97M-V's vertical ionisation energy, as is any that lies above that, and the others keep Hartree–Fock's energies, which are often too deep. The rates depend strongly on those levels, so they're rougher than the peak. It's the total over all the ions that a collision gives, but leaves out excitation followed by autoionisation. Orbitals of like energies are listed together. Atoms beyond Ne have that basis uncontracted, and SBKJC core potentials, after Huo and Kim (Chem. Phys. Lett. 319, 576). Ionisation from those cores is left out.", "on_G₀W₀'s_levels": "The same sum, on ωB97X-D3(BJ)'s orbitals in that basis, with their binding energies from PySCF's G₀W₀ (density-fitted, by analytic continuation), and with no level moved. Each estimates a band of the photoelectron spectrum, without spin–orbit coupling, though beyond about 20 eV a real band often breaks up into satellites. Levels that DFT puts deeper than 40 eV only keep DFT's energies, and are marked so. A level's make-up is Löwdin's, in the free atoms' orbitals. Each spin has levels of its own, which only roughly stand for the ion's multiplets.", "dipole_and_polarisability": "ωB97M-V without its VV10 term, in PySCF, with all electrons in x2c-TZVPPall and diffuse functions. The polarisability is the electronic part alone, from the dipole in small static fields."}, "checks_against_measurements": ["On 13 measured peak cross sections of main-group molecules (etchants, CO2 and halides of Si, Ga, Ge and Sn), BEB on Hartree–Fock's levels is off by a mean of 1.54 Å² (20.6%), and it misses the limits that were set beforehand (20% in values, 50% in their differences, and 85% of those with the right sign). Its mean signed error is -9.8%, and its largest is 3.71 Å². Its differences between related molecules are 38% off, and 10 of the 11 that are clearly not zero have the right sign. On those 13, BEB on G₀W₀'s levels is off by 22.7%, and misses the limits too. On 7 more (alcohols, oxides of nitrogen and C2H2), which are too few to judge, the two are off by 12.5% and 20.6%, or 16.1% and 19.5% with a rough value for SiMe4.", "The rates, and the cross sections away from the peak, aren't checked.", "On 240 measured photoelectron bands up to 20 eV, of 50 small closed-shell molecules with no metal (matched in order), G₀W₀ is off by a mean of 0.24 eV (1.6%) and at most 1.0 eV, which passes the limit of 3% that was set beforehand. On 58 measured first bands of closed shells, many with heavy atoms, G₀W₀ is off by a mean of 0.15 eV (1.3%) and at most 0.5 eV, which passes the limit of 3% that was set beforehand. Radicals' aren't checked.", "On 16 measured polarisabilities (of hydrides, halides, three metallocenes and OsO4), ωB97M-V is off by a mean of 0.31 Å³ (3.6%), which passes the limit of 6% that was set beforehand, as do its trends. It had no case like this one, so this counts as unchecked."], "doubts": ["Some of these results are doubtful; see the notes after them."], "vertical_ionisation_energy_eV": {"ωB97M-V": 7.59, "PBE0-D3(BJ)": 7.44, "r²SCAN-D4": 7.47, "B2GP-PLYP-D3(BJ)": 7.48, "CCSD(T)": 7.61}, "Hartree–Fock_orbitals_[binding_eV,kinetic_eV,electrons]": [[7.9, 20.9, 1, "moved to the ionisation energy"], [9.0, 43.7, 1], [9.4, 43.0, 1], [11.6, 41.7, 1], [12.1, 38.3, 1], [12.7, 34.9, 3], [13.0, 38.1, 1], [13.8, 29.3, 2], [13.8, 34.8, 2], [14.5, 27.3, 2], [14.9, 29.4, 2], [16.2, 29.0, 4], [16.9, 31.8, 2], [19.8, 55.9, 2], [21.5, 293.2, 10], [25.1, 34.8, 4], [27.2, 45.2, 2], [31.3, 42.7, 2], [106.0, 151.1, 6], [158.3, 79.2, 2], [305.3, 435.9, 8], [421.8, 602.0, 2]], "BEB_cross_section_Å²": {"8 eV": 0.0674, "10 eV": 0.51, "12 eV": 1.09, "15 eV": 2.51, "20 eV": 5.84, "30 eV": 10.8, "50 eV": 15.0, "70 eV": 15.9, "100 eV": 15.6, "200 eV": 12.7, "500 eV": 7.72, "1000 eV": 4.79}, "its_peak": {"eV": 76, "Å²": 16.0}, "BEB_rate_coefficient_for_Maxwellian_electrons_m³_per_s": {"kT = 2 eV": {"value": 6.5e-16, "with_the_methods'_highest_and_lowest_ionisation_energies": [6.4e-16, 6.9e-16]}, "kT = 3 eV": {"value": 4e-15, "with_the_methods'_highest_and_lowest_ionisation_energies": [4e-15, 4.2e-15]}, "kT = 5 eV": {"value": 2.3e-14, "with_the_methods'_highest_and_lowest_ionisation_energies": [2.3e-14, 2.3e-14]}, "kT = 10 eV": {"value": 1.1e-13, "with_the_methods'_highest_and_lowest_ionisation_energies": [1.1e-13, 1.1e-13]}}, "on_G₀W₀'s_levels": {"G₀W₀_levels_[binding_eV,kinetic_eV,electrons,make-up]": [[7.6, 29.0, 1, "56% Zn 4s, 24% N 2p"], [8.1, 46.4, 1, "77% N 2p"], [8.5, 45.3, 1, "71% N 2p"], [11.0, 44.1, 1, "38% C 2p, 31% N 2p"], [11.3, 40.0, 1, "54% C 2p"], [11.9, 35.1, 2, "66% C 2p, 25% H 1s"], [12.1, 42.4, 2, "46% C 2p, 23% H 1s"], [12.9, 39.1, 2, "44% C 2p, 34% H 1s"], [13.0, 30.9, 2, "54% C 2p, 40% H 1s"], [13.7, 28.9, 2, "59% C 2p, 35% H 1s"], [14.0, 37.7, 2, "52% C 2p, 31% H 1s"], [15.0, 50.1, 2, "58% C 2p, 24% H 1s"], [15.2, 34.7, 1, "64% C 2p, 26% H 1s"], [15.2, 38.5, 1, "62% C 2p, 25% H 1s"], [15.7, 83.8, 2, "44% C 2p, 20% H 1s"], [16.8, 285.4, 8, "93% Zn 3d"], [16.9, 237.0, 2, "78% Zn 3d"], [18.1, 51.6, 2, "26% H 1s, 24% C 2p"], [22.2, 35.5, 4, "47% C 2s, 33% H 1s"], [23.6, 44.7, 2, "29% C 2s, 26% N 2s"], [26.8, 43.0, 2, "39% C 2s, 30% N 2s"], [90.2, 150.4, 6, "100% Zn 3p", "DFT's"], [137.4, 78.8, 2, "100% Zn 3s", "DFT's"], [279.4, 435.5, 8, "99% C 1s", "DFT's"], [391.0, 601.4, 2, "100% N 1s", "DFT's"]], "BEB_cross_section_Å²": {"8 eV": 0.0484, "10 eV": 0.599, "12 eV": 1.24, "15 eV": 3.06, "20 eV": 6.77, "30 eV": 12.1, "50 eV": 16.5, "70 eV": 17.5, "100 eV": 17.2, "200 eV": 14.1, "500 eV": 8.66, "1000 eV": 5.4}, "its_peak": {"eV": 76, "Å²": 17.6}, "BEB_rate_coefficient_for_Maxwellian_electrons_m³_per_s": {"kT = 2 eV": 7.6e-16, "kT = 3 eV": 4.7e-15, "kT = 5 eV": 2.6e-14, "kT = 10 eV": 1.3e-13}, "agreement": "Its first level, at 7.63 eV, is 1% above ωB97M-V's vertical ionisation energy. Its peak is 10% above that on Hartree–Fock's levels, and its rate at kT = 3 eV is 17% above theirs."}, "in_ωB97M-V": {"dipole_moment_D": 0.51, "mean_polarisability_Å³": 14.6}, "atoms_in_ωB97X-D3(BJ)_Å": "Zn 0.000 0.000 0.000; C -1.031 3.339 -0.915; C -0.020 2.434 -1.641; C 0.026 2.813 -3.131; C 1.371 2.623 -1.026; N -0.379 1.016 -1.530; H -1.060 3.095 0.159; H -2.043 3.189 -1.324; H -0.775 4.407 -1.021; H 0.755 2.182 -3.661; H -0.961 2.658 -3.597; H 0.303 3.871 -3.270; H 2.102 1.965 -1.521; H 1.715 3.665 -1.124; H 1.360 2.383 0.053; H -1.291 0.846 -1.941", "notes_on_the_results": {"doubts": ["In the reference determinant of CCSD(T), Zn(NHtBu)⁺ at the neutral's structure is a mixture of spins (⟨S²⟩ is 0.62, against 0.00 for a pure singlet), which makes CCSD(T) less sure."]}, "run_times": ["ωB97X-D3(BJ) relaxations of a neutral species, with its vibrations, and its single points in four functionals and with spin–orbit coupling, and its ions at that structure, its Hartree–Fock orbitals and its dipole in small fields, in PySCF (16 atoms): 753 s on 8 vCPUs (AMD EPYC).", "ωB97X-D3(BJ) single points of a neutral and its cation, with the neutral's Hartree–Fock orbitals and G0W0 levels, in PySCF (16 atoms): 326 s on 4 vCPUs (AMD EPYC)."]}